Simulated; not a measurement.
{"formula": "C6H14O", "space_group": "C2/m", "property": "orbital make-up of the electronic states", "method": {"name": "r²SCAN+rVV10, with Löwdin's projections of the states", "program": "our DFT code", "known_error": "In our tests on 61 crystals, our DFT code and VASP agreed within 0.05 eV on a centre and 1 point on a share nine times in ten, but another choice of orbitals often changes a share by 10 to 60% of itself, and typically moves a centre by 0.1 eV, or by 0.3 for an early metal's d and 0.7 for a metal's p."}, "notes": ["Our DFT code projects the states on free atoms' orbitals, made orthogonal by Löwdin's method, and our own script averages over energy, so counts and shares are approximate.", "A shell's centre is the mean energy of the middle 80% of its filled states, over all its element's atoms, and its marks are the means around their 10% and 90% points. Its count includes its share of the bonds, so a formally empty shell has one too.", "What a shell has below the lowest energy that is counted, as in the 2s bands of N, O and F, is left out, so its count can be short.", "Energies are from the valence-band top, and states are counted down to −12 eV. A shell may have gaps between its marks, so its centre is a mean and needn't be a level. Weight in a distant band can pull a mark far out, and the centre too.", "The shares of the highest filled and the lowest empty state are means over any states that are degenerate with them. Those within 0.3 eV can differ, since a flatter band nearby can outweigh that state.", "The remaining notes are on the crystal's structure and ground state.", "In a crystal of molecules, the gap in r²SCAN+rVV10 was typically 35 to 45% narrower than by G₀W₀ in our tests."], "caution": "Some of these results are doubtful; see the notes after them.", "structure": {"cell": {"a": 14.617, "b": 7.4, "c": 6.041, "beta": 101.94}, "sites": [["C", "4i", 0.0975, 0, 0.2558], ["C", "4i", 0.2029, 0, 0.3243], ["C", "4i", 0.3391, 0, 0.1487], ["C", "4i", 0.3516, 0, 0.9048], ["C", "8j", 0.1178, 0.3302, 0.7287], ["H", "4i", 0.0664, 0, 0.4053], ["H", "4i", 0.4256, 0, 0.8974], ["H", "8j", 0.0435, 0.3239, 0.7325], ["H", "8j", 0.073, 0.1192, 0.1545], ["H", "8j", 0.1229, 0.3312, 0.5508], ["H", "8j", 0.1519, 0.2091, 0.8105], ["H", "8j", 0.1813, 0.38, 0.1823], ["H", "8j", 0.2272, 0.1192, 0.4282], ["O", "4i", 0.2387, 0, 0.1237]], "relaxed_in": "r²SCAN+rVV10", "starting_structure": "a measured one from the Crystallography Open Database"}, "values": {"filled_shells": {"C 2p": {"electrons_per_atom": 3.0, "centre_eV": -4.24, "lower_mark_eV": -7.2, "upper_mark_eV": -2.2}, "H 1s": {"electrons_per_atom": 0.7, "centre_eV": -4.55, "lower_mark_eV": -9.7, "upper_mark_eV": -2.3}, "O 2p": {"electrons_per_atom": 4.5, "centre_eV": -2.97, "lower_mark_eV": -8.1, "upper_mark_eV": -0.2}}, "shares_within_0.3_eV_of_the_valence_band_top_percent": {"O 2p": 66, "C 2p": 18, "H 1s": 14, "the rest": 2}, "shares_within_0.3_eV_of_the_conduction_band_bottom_percent": {"H 1s": 45, "C 2p": 14, "O 2p": 1, "the rest": 41}, "shares_of_the_highest_filled_state_percent": {"O 2p": 65, "C 2p": 20, "H 1s": 13, "the rest": 2}, "shares_of_the_lowest_empty_state_percent": {"H 1s": 44, "C 2p": 13, "O 2p": 1, "the rest": 42}}, "ground_state": {"method": "r²SCAN+rVV10", "program": "our DFT code", "energy_above_hull_meV_per_atom": 78, "magnetic_order": "none"}, "notes_on_the_results": {"notes": ["The rest of the states lies in shells that aren't named, such as most elements' outer s, or in no orbital, as between the atoms. At the conduction-band bottom it is so large that the named shells are a poor description.", "The remaining notes are on the crystal's structure and ground state.", "Its volume ends 9% smaller than in the measured structure from which it began. The calculation leaves out thermal and zero-point expansion."]}, "run_times": {"this_property": ["Our DFT code, r²SCAN+rVV10 single point with density of states (42 atoms, 80 k-points, 810-point k-mesh for the density of states): 38 s on 16 vCPUs (AMD EPYC)."]}}